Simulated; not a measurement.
{"formula": "Na2GaAlO4", "space_group": "I-4", "property": "effective masses", "method": {"name": "r²SCAN without spin–orbit coupling or phonons, as the bare bands' conductivity masses, averaged over each edge's carriers at 300 K", "program": "The DFT code and BoltzTraP2 26.3.1", "known_error": "We have no test on bands as narrow as its holes', whose masses depend strongly on the functional, and whose real carriers often hop as small polarons, while in our tests the electrons' masses of 12 semiconductors were 8% off HSE06's."}, "notes": ["A carrier's mass is the harmonic mean over directions.", "The distance to the next band is the least at one k-point, among the states within 0.1 eV of the edge.", "Coordinates of k are in the reciprocal axes of the conventional cell.", "The remaining notes are on the crystal's structure and ground state.", "The gap in r²SCAN is typically 20 to 30% too narrow, by our tests."], "values": {"electron_mass_mₑ": 0.41, "electron_masses_by_direction_mₑ": {"in the ab plane": 0.42, "along c": 0.39}, "electron_density_of_states_mass_mₑ": 0.4, "effective_density_of_conduction_states_at_300_K_per_cm3": 6.4e+18, "conduction_bottom_at": "Γ", "distance_to_the_next_conduction_band_eV": 4.09, "hole_mass_mₑ": 4.2, "hole_density_of_states_mass_mₑ": 11, "effective_density_of_valence_states_at_300_K_per_cm3": 9.3e+20, "valence_top_at": "zone-boundary point k = (0.5, 0, 0.5)", "distance_to_the_next_valence_band_eV": 0.09}, "structure": {"cell": {"a": 5.093, "c": 7.699}, "sites": [["Na", "2a", 0, 0, 0], ["Na", "2c", 0, 0.5, 0.25], ["Ga", "2b", 0, 0, 0.5], ["Al", "2d", 0, 0.5, 0.75], ["O", "8g", 0.1658, 0.2574, 0.6282]], "relaxed_in": "r²SCAN", "starting_structure": "a calculated one from the Alexandria database"}, "ground_state": {"method": "r²SCAN", "program": "dft", "energy_above_hull_meV_per_atom": 13, "magnetic_order": "none"}, "run_times": {"this_property": ["r²SCAN single point with band energies, 3 runs (8 atoms, 5×5×5 k-mesh): from 5 s (bands at 24 k-points) to 6 s (bands at 75 k-points) on 4 vCPUs (AMD EPYC), summing to 17 s.", "r²SCAN single point with band energies, 3 runs (8 atoms, 5×5×5 k-mesh): from 4 s (bands at 298 k-points) to 10 s (bands at 320 k-points) on 16 vCPUs, summing to 22 s.", "BoltzTraP2, band interpolation and Boltzmann transport (8 atoms, 4 bands, 435 irreducible k-points): 36 s on 4 vCPUs (Intel Xeon).", "Together these used 9.4 vCPU-minutes."]}}